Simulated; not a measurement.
{"step": "ZrF4* + Si* → ZrF3* + SiF*", "face": "ZrSi₂(021)", "about": "Part of a network of reactions for the thermal atomic layer deposition of ZrSi2 on itself. The slab was cut from the crystal at rev-vdW-DF2's lattice (a = 3.698, b = 14.789, c = 3.674 Å), and is 8.9 Å thick, with its lowest 56% of atoms held and Si outermost. In rev-vdW-DF2 it had the lowest surface energy, by only 2.8%, of 36 endings of 9 low-index faces that aren't polar, each in its smallest cell, at chemical potentials midway between those of the film's equilibria with its two neighbouring solids. In rev-vdW-DF2's tests of this slab with Cl, CO and an adatom, a finer k-mesh than the energies' moved an energy of adsorption by up to 0.02 eV (1.3%), a wider cell (where the site was the same) by 0.03 eV (2.3%), and more held layers by 0.10 eV (7.1%), where the percentages are of those energies' mean size. By rev-vdW-DF2's static energies this ending would take up more Si even at the film's Si-poor limit, so a lone fragment here binds to a face that would probably be partly covered.", "method": "Plane-wave PAW DFT in our DFT code. rev-vdW-DF2 made the structures and vibrations, from starts that learned potentials proposed, and r²SCAN+rVV10, optB88-vdW and RPBE are single points on those structures. optB88-vdW is close kin to rev-vdW-DF2, so their agreement shows little, and RPBE has no dispersion, so it binds large fragments too weakly. A star marks what is adsorbed. Each fragment is alone in its cell on a clean face, where a film that grows is crowded and rough. Energies are electronic, with no zero-point energy unless they say so. The slab is Zr18Si36, with its lowest 30 atoms held, in a cell of 0.92 nm² by 25 Å, with a dipole correction. Its k-mesh is 2×2 shifted for structures and 3×3 for energies, which are extrapolated from a Gaussian smearing of 0.2 eV. Each energy had a search for lower electronic states. rev-vdW-DF2's also tested for a magnet, and the other methods have spin only where it found one. Wavenumbers are with the slab held still, so by the reduced mass the stretch of a bond to one of its atoms is too low, by up to about half where that atom is much the lighter. Reactants and products are each at their lowest found, and apart, from runs that aren't among those timed here. For a metal complex that any cycle doses, a whole silane, H2, O2, O3 and N2O, that is only among the forms in which it lands from the gas. Atoms count as bonded within 1.22 times the sum of their covalent radii plus 0.1 Å, and hollows of different stacking aren't told apart.", "search": "The learned potential PET-MAD began 18 scans and 40 guesses with the bonds half made, and refined the lowest, which it also tried at 24 other places. Another learned potential climbed from 32 copies of the lowest tops. DFT tried 2 of the lowest paths, and a lower one may exist. Moves between sites and conformers are taken to be faster than the step. One calculator jumped between all these structures, which is the likely cause of any warning on its trajectory's energy.", "known_errors": ["Against 15 barriers of small molecules on Ru, Rh, Ir and NiAl, derived from measurements (three are those of functionals that match molecular beams, one of them RPBE), the mean absolute error was 0.41 eV (46% of the mean size) in rev-vdW-DF2, 0.50 (55%) in r²SCAN+rVV10, 0.35 (39%) in optB88-vdW and 0.16 (18%) in RPBE. On average rev-vdW-DF2 put the 7 from the gas 0.56 eV (77%) too low, the 5 splittings on the surface 0.29 eV (31%) too low and the 3 recombinations 0.28 eV (22%) too high. In rev-vdW-DF2, 29 differences between them of over 0.2 eV (0.87 on average) were 58% off, and 86% had the right sign. So rev-vdW-DF2 missed our pass mark (0.2 eV and 25%, with differences under 50% off and 85% right in sign). RPBE met it. Trends between faces are barely tested. No measured case had a halogen, a precursor or a large ligand, or was on Mo or a silicide.", "In all 26 whole reactions that were checked against tabulated enthalpies (of metal halides, carbonyls and RuO₄), all four methods put the way from the gaseous precursor to the film too far uphill, by a mean 1.6 to 1.9 eV a molecule (47% to 57% of the mean size). Their spread doesn't show this error, and how it's shared among the steps is unknown.", "A random 162 steps were searched again on PET-MAD alone, about three times as hard and from another seed. In rev-vdW-DF2 its top was over 0.1 eV lower (about 14% of a typical barrier) in 24, and that much higher in 11. Only 10 of the lower ones were converged saddles that lead to the products, and those were at most 0.5 eV lower.", "As a test of the program alone, VASP made r²SCAN+rVV10 single points on the same structures for 1099 steps of smaller fragments without spin. Its barriers differed from our DFT code's by a mean 0.004 eV (0.6% of their mean size), and by at most 0.03."], "outcome": "The top is a saddle that was converged on DFT's forces, with a negative curvature along its mode. DFT relaxations from its two sides gave the structures before and after it. Those could stop at 0.05 eV/Å, so either may be a shelf and no true minimum. It's the highest point of a path of several stages, not all of which DFT followed.", "top_above_the_reactants_eV": {"rev-vdW-DF2": 0.71, "r²SCAN+rVV10": 0.77, "optB88-vdW": 0.69, "RPBE": 0.35, "range": "0.42 eV, 67% of their mean size (0.08 eV without RPBE)"}, "reaction_energy_eV": {"rev-vdW-DF2": -0.22, "r²SCAN+rVV10": -0.24, "optB88-vdW": -0.09, "RPBE": -0.49, "range": "0.40 eV, 154% of their mean size (0.15 eV without RPBE)", "signs": "agree"}, "rates": {"about": "By transition-state theory, at kT/h over the highest in free energy of the top and the two sides, with no tunnelling, diffusion or count of equivalent paths. Where two fragments meet, a constant is per site, and is to be multiplied by both coverages. The adsorbate's atoms vibrate harmonically on a rigid slab, with imaginary modes and those under 50 cm⁻¹ raised to that, which understates the entropy of what is loosely bound.", "°C": [200, 300, 400], "forward": {"rev-vdW-DF2_zero_point_change_to_the_top_eV": -0.03, "rev-vdW-DF2_prefactor_over_the_top_at_300_°C_per_s": "8.1e+13", "log10_rate_constant_per_s": {"rev-vdW-DF2": [6.6, 7.9, 8.9], "r²SCAN+rVV10": [5.9, 7.3, 8.4], "optB88-vdW": [6.8, 8.1, 9.0], "RPBE": [10.5, 11.1, 11.6], "range": [4.6, 3.8, 3.2], "range_without_RPBE": [0.9, 0.8, 0.6]}}, "backward": {"rev-vdW-DF2_zero_point_change_to_the_top_eV": -0.04, "rev-vdW-DF2_prefactor_over_the_top_at_300_°C_per_s": "3.2e+13", "log10_rate_constant_per_s": {"rev-vdW-DF2": [4.0, 5.7, 6.9], "r²SCAN+rVV10": [3.0, 4.9, 6.2], "optB88-vdW": [5.5, 7.0, 8.0], "RPBE": [4.9, 6.4, 7.5], "range": [2.5, 2.1, 1.8], "range_without_RPBE": [2.5, 2.1, 1.8]}}}, "in_rev-vdW-DF2": {"apart": {"ZrF4*": "Zr to 3 Si and 3 Zr; F to 1 Zr (×3)", "Si*": "Si to 2 Si and 2 Zr", "ZrF3*": "Zr to 3 Si and 3 Zr; F to 1 Zr (×2)", "SiF*": "Si to 3 Si and 2 Zr"}, "along_the_path": {"before": {"eV_against_the_top_on_the_structures_mesh": -0.2, "parting_Zr1–F2_Å": 1.92, "forming_F2–Si6_Å": 3.35, "bonded": "Zr to 1 Si; F to 1 Zr; Si to 2 Si and 2 Zr"}, "top": {"eV_against_the_top_on_the_structures_mesh": 0.0, "parting_Zr1–F2_Å": 2.08, "forming_F2–Si6_Å": 1.99, "bonded": "Zr to 2 Si and 1 Zr; F to 1 Zr; Si to 2 Si and 2 Zr"}, "after": {"eV_against_the_top_on_the_structures_mesh": -0.09, "parting_Zr1–F2_Å": 2.44, "forming_F2–Si6_Å": 1.7, "bonded": "Zr to 2 Si and 2 Zr; F to 1 Zr; Si to 2 Si and 2 Zr"}}, "at_the_top": {"bonds_to_the_slab_Å": {"Zr1–Si(s)": [2.92, 3.1], "Zr1–Zr(s)": [3.71], "F4–Zr(s)": [2.34], "Si6–Si(s)": [2.28, 2.34], "Si6–Zr(s)": [2.95, 3.16]}, "own_bonds_Å": {"Zr1–F2": 2.08, "Zr1–F3": 1.9, "Zr1–F4": 2.03, "Zr1–F5": 1.91, "F2–Si6": 1.99}, "bader_charge_e": -0.21, "bader_charges_e": {"Zr1": 2.52, "F2": -0.82, "F3": -0.66, "F4": -0.77, "F5": -0.66, "Si6": 0.17}, "work_function_eV": {"clean": 4.95, "with_it": 5.39}, "d_band_centre_of_the_bonded_atoms_when_clean_eV": 1.29, "largest_move_of_a_slab_atom_Å": 0.13, "wavenumbers_cm-1": "74i 51 55 68 80 89 97 141 154 171 190 223 259 339 371 466 618 635", "structure_Å": "Zr1 0.00 0.00 2.02; F2 1.13 1.72 2.30; F3 -1.45 0.51 3.14; F4 -0.94 -1.55 1.11; F5 1.16 -1.10 3.07; Si6 2.17 2.88 1.07; Zr(s) -0.51 -1.82 -1.17; Si(s) -1.18 0.98 -0.46; Si(s) 2.05 -1.20 0.02; Zr(s) 1.53 1.26 -1.32; Zr(s) 3.62 4.37 -1.31; Si(s) 0.84 3.93 -0.46; Si(s) 3.99 1.80 0.09"}}, "run_times": ["a search for a fragment's poses with the learned potential PET-MAD (59 atoms): 608 s on 16 vCPUs (Intel Xeon).", "a search for a step's saddles with the learned potential PET-MAD (60 atoms): 901 s on 16 vCPUs (Intel Xeon).", "rev-vdW-DF2 search for a saddle and its ends in our DFT code, with the learned potential PET-MAD choosing the steps, 2 runs (60 atoms): 830 to 843 s each on 16 vCPUs (Intel Xeon).", "rev-vdW-DF2 relaxation of a slab in our DFT code (54 atoms): 18 s on 16 vCPUs (AMD EPYC).", "rev-vdW-DF2 single point on a slab in our DFT code, with a search for lower electronic states, 3 runs (54 to 60 atoms): 11 to 401 s each on 16 vCPUs (AMD EPYC, Intel Xeon).", "r²SCAN+rVV10 single point on a slab in our DFT code, with a search for lower electronic states, 2 runs (54 to 60 atoms): 49 to 105 s each on 16 vCPUs (AMD EPYC, Intel Xeon).", "optB88-vdW single point on a slab in our DFT code, with a search for lower electronic states, 2 runs (54 to 60 atoms): 24 to 50 s each on 16 vCPUs (AMD EPYC, Intel Xeon).", "RPBE single point on a slab in our DFT code, with a search for lower electronic states, 2 runs (54 to 60 atoms): 16 to 68 s each on 16 vCPUs (AMD EPYC, Intel Xeon).", "searches for saddles and their ends with a learned potential, and not DFT (60 atoms): 31 s on one shared H100.", "rev-vdW-DF2 force constants of an adsorbate by finite differences in our DFT code (60 atoms): 225 s on 16 vCPUs (AMD EPYC)."]}